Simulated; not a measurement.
{"reaction": "CrO2(OiPr)2 → CrO2(OH)(OiPr) + propene", "what": "Loss of an alkene from OiPr in diisopropoxodioxochromium, in the gas", "ligands": {"OiPr": "isopropoxo", "OH": "hydroxo"}, "about": "Each species is calculated as one uncharged molecule in vacuum, in its lowest form found, whatever its form in a real solid, liquid or vapour. Molecules are chosen to fill series, and some have never been made.", "series": ["Loss of an alkene from OiPr in MO2(OiPr)2, in the gas"], "method": {"program": "The DFT code, in Gaussian basis sets, with all electrons and scalar relativity (X2C).", "structures": "Shapes, conformers and spins were searched with the learned potential OrbMol-v2. The lowest few of each spin were then relaxed in PBE0-D3(BJ), which also gave the harmonic vibrations. That used x2c-TZVPPall on C and H, and the energies' basis on other atoms.", "energies": "Single points on those structures, each with a search for lower electronic states, in x2c-TZVPPall (quadruple zeta from K on) with added diffuse functions, and with no counterpoise correction. Open shells are unrestricted, and so is a singlet where that lowers it. Each species has the spin that is lowest in ωB97M-V, which is the main method. ωB97M(2) is a double hybrid.", "CCSD(T)": "On restricted Hartree–Fock orbitals, in x2c-TZVPPall, plus MP2's change on going to x2c-QZVPPall with added diffuse functions. Hf to Hg instead have cc-pwCVTZ-PP and cc-pwCVQZ-PP, with core potentials. The valence is correlated, with any shells just under it, and the rest is frozen. It isn't extrapolated to a complete basis.", "thermal_terms": "An ideal gas at 1 bar, of rigid rotors with PBE0-D3(BJ)'s unscaled harmonic vibrations. The entropy of modes under about 100 cm⁻¹ is damped by Grimme's formula. Only one conformer counts, so entropies and free energies of floppy molecules are rough. All the methods share these terms, and the spin–orbit shift.", "charges_and_bond_orders": "Intrinsic charges and spin populations come from the DFT code's own form of intrinsic atomic orbitals, and bond orders are Wiberg–Mayer indices in similar orbitals.", "spin_orbit_coupling": "Only degenerate radicals' first-order lowering is counted, from their PBE0 orbitals, or for a free atom from the DFT code's built-in PBE atom."}, "check_against_measurements": "This kind of step is unchecked, as the check had no such case. On 16 measured enthalpies of reductive elimination (of H2, CH4, SiH4 or a halogen, mostly from groups 13 and 14), ωB97M-V is off by a mean of 11 kJ/mol (3.7%), and passes the marks that were set beforehand.", "check_of_the_search": "Of 139 random reactions that were searched again, with 2.5 times the effort and other random starts, 0 of 263 species and 2 of 32 saddles came out over 4 kJ/mol lower. The largest fall in a barrier was 41 kJ/mol (13%). The reaction enthalpies moved by a mean of 0.1 kJ/mol (0.04%). That leaves out 1 whose repeat hadn't ended.", "products_less_reactants": {"enthalpy_at_298_K_kJ_per_mol": {"ωB97M-V": 78.0, "PBE0-D3(BJ)": 89.1, "r²SCAN-D4": 86.8, "ωB97M(2)": 86.1, "CCSD(T)": 82.3}, "agreement": "The 5 values agree on its sign. They span 11 kJ/mol, or 14% of ωB97M-V's.", "its_parts_kJ_per_mol": {"ωB97M-V electronic energy": 89.1, "spin–orbit shift": 0.0, "PBE0-D3(BJ) zero-point energy": -13.2, "heating to 298 K": 2.1}, "PBE0-D3(BJ)_entropy_at_298_K_J_per_mol_K": 189, "ωB97M-V_Gibbs_energy_at_1_bar_kJ_per_mol": {"298 K": 22, "500 K": -19, "700 K": -59}, "D3(BJ)_dispersion's_part_of_PBE0's_value_kJ_per_mol": 14.1}, "barrier": {"path": "One step, in the reactant's spin, in which a hydrogen moves from the alkyl group's second carbon to the ligand's donor atom, whose bond to that group breaks. No other mechanism was searched, and one may be faster.", "search": "It's the lowest found in 40 tries with the learned potential OrbMol-v2, refined in PBE0-D3(BJ). It was followed downhill to both sides in PBE0-D3(BJ) too.", "check_against_measurements": "This kind of step is unchecked, as the check had no such case. A check on 9 measured activation energies (of β-hydride elimination from alkyls of B, Al and Ga, and of the decay of SiH4, Si2H6 and GeH4) missed its marks, as only 5 gave a saddle in PBE0. With ωB97M-V added for such saddles, 9 of the same cases give one, and ωB97M-V is off by a mean of 10 kJ/mol (6.3%), and most on Si2H6, whose saddle lies under its products. Its changes between like molecules are 83% off, and too few are clear for a verdict.", "from_the_separate_reactants_to_the_saddle_without_tunnelling": {"enthalpy_at_298_K_kJ_per_mol": {"ωB97M-V": 216.5, "PBE0-D3(BJ)": 214.4, "r²SCAN-D4": 198.4, "ωB97M(2)": 222.8, "CCSD(T)": 220.8}, "agreement": "The 5 values agree on its sign. They span 24 kJ/mol, or 11% of ωB97M-V's.", "its_parts_kJ_per_mol": {"ωB97M-V electronic energy": 234.8, "spin–orbit shift": 0.0, "PBE0-D3(BJ) zero-point energy": -19.2, "heating to 298 K": 0.9}, "PBE0-D3(BJ)_entropy_at_298_K_J_per_mol_K": 12, "ωB97M-V_Gibbs_energy_at_1_bar_kJ_per_mol": {"298 K": 213, "500 K": 211, "700 K": 209}, "D3(BJ)_dispersion's_part_of_PBE0's_value_kJ_per_mol": -1.2}, "saddle_in_PBE0-D3(BJ)": {"imaginary_wavenumber_cm⁻¹": 966, "breaking": [{"bond": "C–H", "length_Å": 1.206, "order": 0.57}, {"bond": "O–C", "length_Å": 2.311, "order": 0.17}], "forming": [{"bond": "O–H", "length_Å": 1.583, "order": 0.16}], "moving_hydrogen's_intrinsic_charge_e": 0.33, "centre's_intrinsic_charge_e": 1.49, "atoms_Å": "Cr 0.000 0.000 0.000; O -0.678 -0.320 -1.379; O 0.700 -1.278 0.597; C 0.125 3.408 -0.506; C 1.033 2.357 -1.112; C 2.419 2.890 -1.410; O 1.179 1.263 -0.218; H -0.858 2.990 -0.285; H 0.554 3.785 0.425; H 0.000 4.245 -1.195; H 0.581 1.980 -2.039; H 2.363 3.714 -2.124; H 2.887 3.255 -0.493; H 3.048 2.106 -1.831; C -1.647 -1.421 2.860; C -2.524 -1.278 1.776; C -2.526 -2.131 0.591; O -1.177 0.462 1.069; H -1.005 -2.293 2.883; H -1.061 -0.529 2.298; H -1.944 -0.993 3.811; H -3.285 -0.507 1.834; H -1.641 -2.760 0.528; H -3.418 -2.768 0.689; H -2.646 -1.550 -0.325"}}, "rates": {"method": "Transition-state theory for this one path, with no tunnelling or recrossing. It's capped where the step or its reverse would outrun the collisions of hard spheres 5 Å across. It's the forward rate alone, in the high-pressure limit, so a small molecule at a reactor's pressure can be far slower, and a surface far faster. The rates aren't checked against measurements, and an error of 10 kJ/mol changes one 8-fold at 300 °C. The methods share their entropies, whose error can be tenfold too, and isn't in the spread.", "200 °C": {"log10_of_the_rate_per_s": {"ωB97M-V": -10.3, "PBE0-D3(BJ)": -10.1, "r²SCAN-D4": -8.3, "ωB97M(2)": -11.0, "CCSD(T)": -10.8}, "spread_across_methods_in_powers_of_ten": 2.7, "in_ωB97M-V": {"set_by": "the saddle", "ΔH_kJ_per_mol": 217, "log10_of_the_prefactor_of_exp(−ΔH/RT)_per_s": 13.6}}, "300 °C": {"log10_of_the_rate_per_s": {"ωB97M-V": -6.1, "PBE0-D3(BJ)": -5.9, "r²SCAN-D4": -4.4, "ωB97M(2)": -6.6, "CCSD(T)": -6.5}, "spread_across_methods_in_powers_of_ten": 2.2, "in_ωB97M-V": {"set_by": "the saddle", "ΔH_kJ_per_mol": 217, "log10_of_the_prefactor_of_exp(−ΔH/RT)_per_s": 13.7}}, "400 °C": {"log10_of_the_rate_per_s": {"ωB97M-V": -3.1, "PBE0-D3(BJ)": -2.9, "r²SCAN-D4": -1.7, "ωB97M(2)": -3.6, "CCSD(T)": -3.4}, "spread_across_methods_in_powers_of_ten": 1.9, "in_ωB97M-V": {"set_by": "the saddle", "ΔH_kJ_per_mol": 217, "log10_of_the_prefactor_of_exp(−ΔH/RT)_per_s": 13.8}}}, "species": [{"species": "CrO2(OiPr)2", "name": "diisopropoxodioxochromium", "formula": "C6H14CrO4", "spin": "singlet", "starts_relaxed": {"by the learned potential": 32, "by DFT, until clearly higher": 3}, "in_PBE0-D3(BJ)": {"bonds_to_the_centre": [{"ligand": "O", "count": 2, "distances_Å": {"Cr–O": 1.553}, "bond_order": 1.8, "relaxed_force_constant_N_per_m": 855, "ligand's_intrinsic_charge_e": -0.48}, {"ligand": "OiPr", "count": 2, "distances_Å": {"Cr–O": 1.726}, "bond_order": 0.89, "relaxed_force_constant_N_per_m": 429, "ligand's_intrinsic_charge_e": -0.27}], "angles_degrees": {"O–Cr–O": [108, 109, 110, 112]}, "centre's_charge_e": {"intrinsic": 1.5, "Bader": 2.19}, "dipole_moment_D": 3.63, "highest_filled_level_eV": -8.34, "orbital_gap_eV": 5.29, "zero_point_energy_kJ_per_mol": 536.9, "entropy_at_298_K_J_per_mol_K": 489, "strongest_harmonic_infrared_bands_[cm⁻¹,km/mol]": [[882, 107], [994, 335], [1096, 196], [1121, 158], [1131, 233]], "atoms_Å": "Cr 0.000 0.000 0.000; O -1.102 1.031 -0.366; O 0.472 -0.822 -1.230; C 3.595 1.597 0.783; C 2.697 0.386 0.664; C 2.887 -0.602 1.796; O 1.348 0.855 0.656; H 3.414 2.292 -0.037; H 3.412 2.114 1.726; H 4.642 1.290 0.753; H 2.877 -0.117 -0.294; H 3.915 -0.968 1.803; H 2.684 -0.122 2.755; H 2.219 -1.458 1.688; C -0.860 -0.071 3.342; C -1.570 -0.760 2.196; C -2.257 -2.041 2.614; O -0.625 -1.096 1.178; H -0.108 -0.733 3.775; H -0.367 0.843 3.007; H -1.579 0.193 4.120; H -2.301 -0.074 1.753; H -1.533 -2.738 3.041; H -3.018 -1.828 3.366; H -2.736 -2.518 1.759"}}, {"species": "CrO2(OH)(OiPr)", "name": "hydroxo(isopropoxo)dioxochromium", "formula": "C3H8CrO4", "spin": "singlet", "starts_relaxed": {"by the learned potential": 40, "by DFT, until clearly higher": 3}, "in_PBE0-D3(BJ)": {"bonds_to_the_centre": [{"ligand": "O", "count": 2, "distances_Å": {"Cr–O": 1.549}, "bond_order": 1.82, "relaxed_force_constant_N_per_m": 872, "ligand's_intrinsic_charge_e": -0.47}, {"ligand": "OH", "count": 1, "distances_Å": {"Cr–O": 1.75}, "bond_order": 0.85, "relaxed_force_constant_N_per_m": 417, "ligand's_intrinsic_charge_e": -0.35}, {"ligand": "OiPr", "count": 1, "distances_Å": {"Cr–O": 1.718}, "bond_order": 0.92, "relaxed_force_constant_N_per_m": 444, "ligand's_intrinsic_charge_e": -0.24}], "angles_degrees": {"O–Cr–O": [108, 110, 111, 112]}, "centre's_charge_e": {"intrinsic": 1.52, "Bader": 2.2}, "dipole_moment_D": 2.99, "highest_filled_level_eV": -8.78, "orbital_gap_eV": 5.47, "zero_point_energy_kJ_per_mol": 314.4, "entropy_at_298_K_J_per_mol_K": 413, "strongest_harmonic_infrared_bands_[cm⁻¹,km/mol]": [[760, 253], [1000, 220], [1107, 160], [1133, 292], [3870, 180]], "atoms_Å": "Cr 0.000 0.000 0.000; O -0.405 -0.754 -1.291; O -1.173 0.841 0.565; O 0.501 -1.128 1.240; H 0.816 -1.974 0.908; C 2.375 3.158 -0.653; C 1.585 2.293 0.302; C 2.328 1.995 1.587; O 1.291 1.068 -0.378; H 2.586 4.124 -0.190; H 1.816 3.329 -1.573; H 3.323 2.680 -0.903; H 0.626 2.772 0.535; H 2.550 2.927 2.111; H 1.735 1.363 2.249; H 3.269 1.487 1.372"}}, {"species": "propene", "name": "propene", "formula": "C3H6", "smiles": "C=CC", "spin": "singlet"}], "run_times": ["search over shapes, conformers and spins, with the learned potential OrbMol-v2, 3 runs (9 to 25 atoms): 18 to 183 s each on 4 vCPUs (AMD EPYC, Intel Xeon).", "PBE0-D3(BJ) relaxations and vibrations, in the DFT code (25 atoms): 288 s on 16 vCPUs (AMD EPYC).", "single points in four functionals, with PBE0's charges and bond orders, in the DFT code, 2 runs (25 atoms): 75 to 150 s each on 16 vCPUs (AMD EPYC).", "PBE0-D3(BJ) relaxations and vibrations, in the DFT code (16 atoms): 432 s on 8 vCPUs (AMD EPYC).", "single points in four functionals, with PBE0's charges and bond orders, in the DFT code (16 atoms): 122 s on 8 vCPUs (AMD EPYC).", "PBE0-D3(BJ) relaxations and vibrations, in the DFT code (9 atoms): 12 s on 4 vCPUs (AMD EPYC).", "single points in four functionals, with PBE0's charges and bond orders, in the DFT code (9 atoms): 27 s on 4 vCPUs (AMD EPYC).", "CCSD(T) in a triple-zeta basis, and MP2 in a quadruple-zeta one, in the DFT code, 2 runs (25 atoms): 69 to 84 s each on one H200.", "CCSD(T) in a triple-zeta basis, and MP2 in a quadruple-zeta one, in the DFT code (16 atoms): 795 s on 16 vCPUs (AMD EPYC).", "CCSD(T) in a triple-zeta basis, and MP2 in a quadruple-zeta one, in the DFT code (9 atoms): 7 s on 8 vCPUs (AMD EPYC).", "search for the saddle point, with the learned potential OrbMol-v2 (25 atoms): 588 s on 4 vCPUs (Intel Xeon).", "PBE0-D3(BJ) saddle search and vibrations, in the DFT code (25 atoms): 742 s on 16 vCPUs (AMD EPYC)."]}